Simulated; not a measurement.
{"formula": "TbBi2O4Br", "space_group": "P4/mmm", "property": "point defect", "of": {"defect": "Sn on Bi's site"}, "method": {"name": "HSE06 supercell at one k-point, with the atoms held where r²SCAN left them after a search in PBEsol, and corrected for its size", "program": "VASP 6.6.1, with our DFT code for the band gap and the permittivities, and pydefect 0.10.1 for the correction"}, "notes": ["Charges from +1 to −1 were calculated, in a supercell of 64 atoms whose images lie 11.0 Å apart. There, at one mean-value k-point, away from Γ, VASP relaxed eight defect structures with PBEsol, and then, with r²SCAN, the best at each charge that the defect held. A relaxation stops, often at its first step in the second functional, once it is predicted to gain under 4 meV more in the first or 8 meV in the second, and that gain is counted. One that runs out of steps may have up to 50 meV left. The size correction (after Kumagai and Oba) uses a static permittivity of 16 to 28 by axis.", "A real Tb ion may take a hole itself, and turn tetravalent, so a state or level that has holes on other atoms may not be real.", "Only the nearest neighbours are listed, so longer bonds may be left out.", "The remaining notes are on the crystal's structure and ground state.", "Tb is calculated as trivalent, with its 4f electrons held in the core, so their moment and levels are left out. Its PAW file is pslibrary's, regenerated with an added f projector that was set by agreement with VASP.", "Tb's filled 4f level can really lie above the anions' bands, and narrow the gap greatly.", "The gap in r²SCAN is typically 20 to 30% too narrow, by our tests.", "With spin–orbit coupling a gap in r²SCAN is usually too narrow, so it needn't be nearer the real one than the gap without.", "The ground state's values with spin–orbit coupling are our DFT code's without it, plus the changes that VASP finds in r²SCAN, since our DFT code can't add it with our PAW files that hold 4f electrons in the core."], "caution": "The crystal's structure or ground state is in some doubt; see the notes after the results.", "values": {"host_band_gap_eV": 2.27, "stable_charges": [1, 0, -1], "transition_levels": [{"charges": "+1/0", "above_valence_band_eV": 1.2, "below_conduction_band_eV": 1.07}, {"charges": "0/-1", "above_valence_band_eV": 1.58, "below_conduction_band_eV": 0.69}]}, "structure": {"cell": {"a": 3.886, "c": 9.265}, "sites": [["Tb", "1a", 0, 0, 0], ["Bi", "2h", 0.5, 0.5, 0.2683], ["O", "4i", 0, 0.5, 0.1497], ["Br", "1b", 0, 0, 0.5]], "relaxed_in": "r²SCAN", "starting_structure": "a measured one from the Crystallography Open Database"}, "ground_state": {"method": "r²SCAN", "program": "our DFT code", "energy_above_hull_meV_per_atom": 0, "magnetic_order_without_4f_moments": "none"}, "notes_on_the_results": {"notes": ["VASP then ran HSE06 on three of the defect's structures and on the perfect cell, with the atoms held. Those are the states that were stable in r²SCAN or might become so, and the hybrid hasn't tested any other charge. The valence-band top is the perfect cell's highest level, moved by r²SCAN's step from its k-point to the true top, and the gap of 2.3 eV is HSE06's by our DFT code. These values leave out spin–orbit coupling, which narrows the ground state's gap by 0.18 eV. The 4f electrons of Tb are held in the core, so any band edge, level or trapping that they would bring is left out.", "As the Fermi level rises through the gap, the defect's charge goes from +1 to 0, then −1. (+1/0) lies 1.20 eV above the valence-band top and 1.07 eV below the conduction-band bottom. (0/−1) lies 1.58 eV above the valence-band top and 0.69 eV below the conduction-band bottom.", "Counting from the valence-band top, the study from r²SCAN's energies, in the same gap, has (+1/0) at 1.18 eV; (0/−1) at 1.61 eV.", "At a charge of −1, it has 4 O at 2.26 Å, where Bi had 4 O at 2.23 Å. At a charge of 0, with one unpaired electron and 48% of the atoms' spin on one Sn, it has 4 O at 2.13 Å, where Bi had 4 O at 2.23 Å. At a charge of +1, it has 4 O at 2.03 Å, where Bi had 4 O at 2.23 Å, and lies 0.4 Å off the site.", "The remaining notes are on the crystal's structure and ground state.", "The ground state's band edges weren't searched for again with spin–orbit coupling, so its gap with that may be too wide."], "on_the_method": {"known_error": "Twenty donors' levels were 0.13 eV from measured ones on average, but the eight deeper than 0.1 eV were 0.3 off and the worst 1.2."}}, "run_times": {"this_property": ["Our DFT code, r²SCAN single point, 2 runs (8 atoms): 11 s (72 k-points) and 13 s (256 k-points) on 4 vCPUs (Intel Xeon).", "Our DFT code, HSE06 single point with band energies (8 atoms, 72 k-points, bands at 2 k-points): 33 s on 16 vCPUs (Intel Xeon).", "Our DFT code, r²SCAN single point with band energies (8 atoms, 128 k-points, bands at 4 k-points): 14 s on 4 vCPUs (Intel Xeon).", "Our DFT code, r²SCAN DFPT Γ-point phonons, permittivity and Born charges with their ground state (8 atoms, 100 k-points, 400-point k-mesh for the field's response in a reduced basis, 1,176-point k-mesh for the sum of the electric susceptibility): 80 s on 16 vCPUs (AMD EPYC).", "pydefect, finite-size charge corrections, 9 runs: 1 to 2 s each on 4 vCPUs (AMD EPYC), summing to 15 s.", "Its runs, timed or not, include those on the perfect crystal, and the semilocal search for the defect's structures."]}}